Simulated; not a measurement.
{"formula": "Ag2Pb3Br8", "space_group": "C2/m", "property": "band gap under pressure", "method": {"name": "r²SCAN+rVV10, from cells of slightly less and more volume with the shape and atoms relaxed, at 0 K", "program": "dft", "known_error": "In our tests of r²SCAN on nine mostly stiff crystals without moments, the gap's dE/d ln V was on average 1.0 eV from the measured one and its dE/dP 7 meV per GPa, though a soft crystal's error per GPa can be many times that."}, "notes": ["The slopes leave out spin–orbit coupling, which can change them.", "The remaining notes are on the crystal's structure and ground state.", "r²SCAN+rVV10 puts Cu's and Ag's filled d levels too high, so such a compound's gap is typically 1 to 2 eV too narrow, and can close.", "With spin–orbit coupling a gap in r²SCAN+rVV10 is usually too narrow, so it needn't be nearer the real one than the gap without."], "caution": "Some of these results are doubtful; see the notes after them.", "values": {"gap_slope_with_pressure_meV_per_GPa": -2.9, "gap_slope_with_log_volume_eV": 0.07, "least_direct_gap_slope_with_log_volume_eV": 0.41, "hydrostatic_bulk_modulus_GPa": 23.9}, "structure": {"cell": {"a": 13.421, "b": 8.927, "c": 7.704, "beta": 112.59}, "sites": [["Ag", "4i", 0.3813, 0, 0.9217], ["Pb", "2a", 0, 0, 0], ["Pb", "4h", 0, 0.2542, 0.5], ["Br", "4i", 0.1352, 0, 0.7582], ["Br", "4i", 0.3674, 0, 0.2558], ["Br", "8j", 0.131, 0.2446, 0.2578]], "relaxed_in": "r²SCAN+rVV10", "starting_structure": "a calculated one from the Alexandria database"}, "ground_state": {"method": "r²SCAN+rVV10", "program": "dft", "energy_above_hull_meV_per_atom": 44, "band_gap_eV": 2.85, "band_gap_with_spin_orbit_eV": 2.39, "magnetic_order": "none"}, "notes_on_the_results": {"notes": ["With 2% less and more volume (steps of 0.02 in ln V), and the shape and atoms relaxed, the pressure changes by +0.51 and −0.44 GPa, which is a bulk modulus of 23.9 GPa. Each 1% of volume changes a by 0.47%, b by 0.23% and c by 0.25%, and the angles too.", "The r²SCAN+rVV10 gap changes by −2 meV when squeezed and by +1 meV when stretched, so dE/d ln V is 0.07 eV and dE/dP is −2.9 meV per GPa.", "The least direct gap changes by −9 meV when squeezed and by +7 meV when stretched, so its dE/d ln V is 0.41 eV and its dE/dP is −17.3 meV per GPa.", "A small strain leads to a lower energy, so the structure may be unstable, and these results are for it with its symmetry kept.", "A slope of under 1 eV in the volume is within the method's error, so even its sign is unsure."]}, "run_times": {"this_property": ["r²SCAN+rVV10 relaxation in a fixed cell, 9 runs (13 atoms, 105 k-points): from 10 s (1 step) to 27 s (5 steps) on 16 vCPUs (Intel Xeon), summing to 2.9 min.", "r²SCAN+rVV10 single point with band energies, 3 runs (13 atoms, 24 k-points, bands at 35 k-points): 8 to 12 s each on 16 vCPUs (Intel Xeon), summing to 28 s.", "Together these used 53 vCPU-minutes."]}}